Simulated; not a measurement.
{"formula": "TlBeScS3", "space_group": "Cmcm", "property": "band gap", "method": {"name": "HSE06, without phonons or spin–orbit coupling, but for the values that name the coupling", "program": "dft", "known_error": "In our tests on 56 compounds of Tl, Pb or Bi, HSE06 without spin–orbit coupling missed the measured gap by 0.5 eV on average, and was usually too wide."}, "notes": ["The change that spin–orbit coupling makes to the gap is from HSE06 made self-consistent with it.", "In our tests on 16 gaps under 4 eV, HSE06 with the coupling was 0.2 eV narrower than measured on average, and it can be 1 eV narrower in an ionic crystal.", "Coordinates of k are in the reciprocal axes of the conventional cell."], "structure": {"cell": {"a": 3.669, "b": 14.32, "c": 9.867}, "sites": [["Tl", "4c", 0, 0.2538, 0.25], ["Be", "4c", 0, 0.5367, 0.25], ["Sc", "4a", 0, 0, 0], ["S", "4c", 0, 0.9482, 0.25], ["S", "8f", 0, 0.3848, 0.5713]], "relaxed_in": "r²SCAN", "starting_structure": "a calculated one from the Open Quantum Materials Database"}, "values": {"band_gap_eV": 2.66, "gap_type": "indirect", "valence_top_at": "zone-boundary point k = (0, 1, 0)", "conduction_bottom_at": "zone-boundary point k = (0.5, 0.5, 0.5)", "least_direct_gap_eV": 2.76, "least_direct_gap_at": "zone-boundary point k = (0, 1, 0)", "band_gap_with_spin_orbit_eV": 2.46, "least_direct_gap_with_spin_orbit_eV": 2.75}, "ground_state": {"method": "r²SCAN", "program": "dft", "energy_above_hull_meV_per_atom": 37, "band_gap_eV": 2.06, "band_gap_with_spin_orbit_eV": 2.03, "magnetic_order": "none"}, "run_times": {"this_property": ["HSE06 single point (12 atoms, 48 k-points): 14 s on 16 vCPUs (Intel Xeon).", "HSE06 single point with band energies (12 atoms, 20 k-points, bands at 2 k-points): 11 s on 16 vCPUs (Intel Xeon).", "HSE06+SOC single point with band energies (12 atoms, 20 k-points, bands at 2 k-points): 58 s on 16 vCPUs (Intel Xeon).", "Together these used 22 vCPU-minutes."]}}